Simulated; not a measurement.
{"formula": "La2FeCo3", "space_group": "Cm", "property": "relaxed structure and formation energy", "method": {"name": "r²SCAN", "program": "dft", "known_error": "On magnetic metals in our tests, it missed measured formation enthalpies by 0.08 eV per atom and volumes by 2% on average. Its competing phases and elements may have used any of our builds. Put on one zero, their energies agreed within 0.13 meV per atom in nine of ten, but about one magnetic run in fifty ended in another state."}, "notes": ["A learned potential took the relaxation's first steps, and DFT finished it. No distortion of lower symmetry was looked for, except any that an order of spins or orbitals brings, so the crystal may be unstable against one.", "The hull is built from a list of measured and predicted phases of these elements, in the same method. Most of those were relaxed by a learned potential and then loosely by DFT, which in a few left the potential's cell as it was.", "In our tests the cohesive energies of 22 transition metals missed by 0.4 eV per atom on average, and a compound carries its elements' errors in proportion.", "The states at the Fermi level are averaged over about 0.1 eV.", "A label such as La1 counts that element's sites, in the structure's order.", "r²SCAN puts the magnetic metals Cr, Fe and Co too low in energy beside many of their compounds, so one that has been made can seem unstable, most of all where that element is among its competing phases. In our tests, the formation energies of CoSb, Co₂P, Zr₂Co, HfCo₂, FeGe, FeSi and Cr₃Si lay about 0.1 to 0.2 eV per atom above measured ones, but those of Pt's alloys with Cr or Fe (CrPt₃, FePt, FePt₃ and Fe₃Pt) lay about as far below.", "r²SCAN can give a metal moments that are too large, or that the real one lacks, and can choose the wrong order."], "caution": "Some of these results are doubtful; see the notes after them.", "values": {"formation_energy_eV_per_atom": 0.091, "energy_above_hull_meV_per_atom": 210, "cohesive_energy_eV_per_atom": 4.36, "band_gap_eV": 0.0, "states_at_fermi_level_per_eV_per_atom": 0.61, "unenhanced_sommerfeld_coefficient_mJ_per_K2_per_mol_of_atoms": 1.44, "density_g_per_cm3": 8.25, "volume_Å3_per_atom": 17.13, "magnetic_order": "antiferromagnetic", "kind_of_order_is_decided_in_this_method": true, "net_moment_μB_per_formula_unit": 0.0, "dimensions_of_bonding": 3, "is_polar": true, "nearest_neighbours_Å": {"Fe–Co": 2.47, "La–Co": 2.85}, "neighbours": {"La1": "9 Co at 2.85 to 3.24 Å, 4 La (1 at 3.13, 2 at 3.22 and 1 at 3.37 Å) and 3 Fe (2 at 3.17 and 1 at 3.27 Å)", "La2": "9 Co at 2.90 to 3.28 Å, 3 Fe (2 at 3.08 and 1 at 3.32 Å) and 4 La (1 at 3.13, 2 at 3.22 and 1 at 3.37 Å)", "Fe": "6 Co (3 at 2.47, 2 at 2.53 and 1 at 2.82 Å) and 6 La at 3.08 to 3.32 Å [icosahedron]", "Co1": "2 Fe at 2.47 and 2.82 Å, 4 Co (2 at 2.73 and 2 at 2.83 Å) and 6 La at 2.85 to 3.07 Å [icosahedron]", "Co2": "2 Fe at 2.47 and 2.53 Å, 4 Co at 2.54 to 2.83 Å and 6 La at 2.90 to 3.28 Å [icosahedron]"}, "lowest_mixture_of_other_formulas": [{"formula": "LaCo", "space_group": "P6_3/mmc", "share_of_atoms": 0.667, "formation_energy_eV_per_atom": -0.07, "structure_is_from": "our own calculations"}, {"formula": "FeCo", "space_group": "Pm-3m", "share_of_atoms": 0.333, "formation_energy_eV_per_atom": -0.219, "structure_is_from": "the Materials Project"}], "energy_above_that_mixture_meV_per_atom": 210}, "structure": {"cell": {"a": 8.491, "b": 5.258, "c": 5.283, "beta": 119.35}, "sites": [["La", "2a", 0, 0, 0], ["La", "2a", 0.256, 0, 0.7303], ["Fe", "2a", 0.6186, 0, 0.3865], ["Co", "2a", 0.6305, 0, 0.8632], ["Co", "4b", 0.3694, 0.2589, 0.3624]], "relaxed_in": "r²SCAN", "before_relaxation": {"source": "a guess, made by putting other elements into another crystal's structure, and relaxing or resizing it with learned potentials", "space_group": "R-3m", "cell": {"a": 5.483, "c": 11.783}, "sites": [["La", "6c", 0, 0, 0.3662], ["Fe", "3a", 0, 0, 0], ["Co", "9d", 0.5, 0, 0.5]]}}, "notes_on_the_results": {"notes": ["The crystal's relaxation began in space group R-3m with 6 atoms in the primitive cell, and didn't keep that symmetry.", "The formation energy is relative to double hcp La, ferromagnetic bcc Fe and ferromagnetic fcc Co (lower in r²SCAN than its usual form).", "No other structure of this formula was found to lie lower.", "Against the structure on which the magnetic orders were first compared, the lowest one's relaxation strains the crystal by up to 5.0% and shifts atoms by up to 0.13 Å."]}, "run_times": {"relaxation_and_ground_state": ["The learned potential PET-OMat, first guess at the structure, which DFT may not use (6 atoms): 13 s on 4 vCPUs (AMD EPYC).", "r²SCAN single point, 9 runs: from 11 s (6 atoms, 108 k-points, spin-polarised) to 44 s (12 atoms, 200 k-points, spin-polarised, light settings) on 4 vCPUs (Intel Xeon), summing to 3.8 min.", "r²SCAN single point, 7 runs (12 atoms, spin-polarised): from 18 s (200 k-points, light settings) to 76 s (500 k-points) on 16 vCPUs (Intel Xeon), summing to 4.0 min.", "r²SCAN relaxation, 3 runs (spin-polarised): from 15 s (6 atoms, 500 k-points, 7 steps) to 73 s (12 atoms, 196 k-points, 8 steps) on 16 vCPUs (Intel Xeon), summing to 2.4 min.", "r²SCAN single point with band energies (12 atoms, 500 k-points, bands at 308 k-points, spin-polarised): 99 s on 16 vCPUs (Intel Xeon).", "Together these used 2.4 vCPU-hours."]}}